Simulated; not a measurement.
{"formula": "UCo5", "space_group": "R-3m", "property": "optical response and colour of a metal", "method": {"name": "r²SCAN", "program": "dft", "known_error": "In our tests on 21 metals, its reflectance near 633 nm missed the measured one by 4 percentage points in the median, but by 19 to 28 in copper, TiN and AuAl₂, and in an earlier test by 38 in VN."}, "notes": ["The spectrum is that of independent particles, without local fields or spin–orbit coupling. The free electrons' damping isn't calculated, but taken as 0.1 eV. The transitions between bands are smeared by 0.1 eV, and their lifetimes, which would smooth peaks and dips, are left out.", "A reflectance is a flat surface's at normal incidence, and the colour is that of its mirror reflection in daylight. They and ε are means over polarisations. The film is free-standing and has that mean ε, and the sunlight is AM1.5G. The sphere is far smaller than the wavelength, and a value for a range is a mean over photon energy.", "These are the figures of the magnetic order that is given, and can change much with that order. The plasma energy and colour can be far off if the moments are false. Correlation, which makes the electrons of a narrow f band heavier, is left out, so the real plasma energies are probably lower. r²SCAN misplaces the f levels of uranium, so the transitions from or to them are unreliable.", "The lowest plasmon is taken as the first energy at which ε₁ rises through zero with an ε₂ under 2, or under 5 if that zero is sharp. The strongest peak of energy loss can lie far higher. Over 8 eV ε₁ often grazes zero, so the plasmon can be many eV wide, and another zero could have counted. Its energy hasn't been tested against measurement.", "The remaining notes are on the crystal's structure and ground state.", "r²SCAN puts the magnetic metals Cr, Fe and Co too low in energy beside many of their compounds, so one that has been made can seem unstable, most of all where that element is among its competing phases.", "A partly filled 5f shell has several states in r²SCAN, and a calculation can end in one that is up to 0.1 eV per atom above the lowest, with another gap and another ranking of the magnetic orders. In our tests, r²SCAN's volumes for metals with moments on uranium ran from 4% too small to 7% too large.", "DFT can miss strong correlation in the 5f bands of uranium, so the real states at the Fermi level may be quite different.", "r²SCAN can give a metal moments that are too large, or that the real one lacks, and can choose the wrong order."], "caution": "The crystal's structure or ground state is in some doubt; see the notes after the results.", "values": {"unscreened_plasma_energy_of_free_electrons_eV": 2.4, "least_unscreened_plasma_energy_over_polarisations_eV": 1.9, "polarisation_of_plasmon_and_onset": "across c", "lowest_plasmon_eV": 11.65, "interband_onset_eV": null, "reflectance_percent": {"450 nm": 57, "550 nm": 59, "633 nm": 60, "650 nm": 61}, "permittivity_at_633_nm": {"ε1": -1.4, "ε2": 29}, "interband_ε2": {"0.5 eV": 99, "0.75 eV": 66, "1 eV": 50, "1.25 eV": 43, "1.5 eV": 39, "2 eV": 28, "3 eV": 20, "5 eV": 8.6}, "plasmonic_quality_−ε1/ε2_at_633_nm": 0.05, "colour_CIELAB": {"L*": 81, "a*": 0, "b*": 2, "C*": 2}, "sunlight_absorbed_by_an_opaque_piece_percent": 37, "daylight_through_a_10_nm_film_percent": 16, "width_of_hyperbolic_range_eV": 0.0, "absorption_of_a_small_sphere_in_water_um2_per_um3": {"400 to 700 nm": 11, "700 to 1350 nm": 3.5}, "mean_interband_ε2_from_800_to_2500_nm": 55}, "structure": {"cell": {"a": 4.747, "c": 36.324}, "sites": [["U", "3a", 0, 0, 0], ["U", "6c", 0, 0, 0.1007], ["Co", "6c", 0, 0, 0.2207], ["Co", "6c", 0, 0, 0.3337], ["Co", "6c", 0, 0, 0.4656], ["Co", "9d", 0.5, 0, 0.5], ["Co", "18h", 0.1647, 0.8353, 0.3902]], "relaxed_in": "r²SCAN", "starting_structure": "a measured one from the Crystallography Open Database"}, "ground_state": {"method": "r²SCAN", "program": "dft", "energy_above_hull_meV_per_atom": 35, "magnetic_order": "ferrimagnetic"}, "notes_on_the_results": {"notes": ["The free electrons' plasma energy is 2.40 eV (2.6 across c and 1.9 along c). The plasmon is given for light polarised across c, where the crystal conducts best. That polarisation's ε₁ first rises through zero at 0.29 eV, but with an ε₂ of 177 that is too damped to count as a plasmon. The lowest zero that is sharp, or has little loss, is the plasmon at 11.65 eV.", "For light polarised across c, the ε₂ of the transitions between bands is already over 1 at 0.3 eV, the lowest energy that is looked at, so no onset is given. A clear window, in which it stays under 1 just above the plasmon, is looked for only where the plasmon lies under 5 eV.", "The absorption of a small sphere of it in water has no strong, clear peak between 0.5 and 5 eV, but rises to 62 μm² per μm³ by 5 eV. The sphere's plasmon needs ε₁ near −3.5 and a small ε₂.", "From 0.40 eV to 1.14 eV, ε₁ is negative for one polarisation and positive for another. But to count as hyperbolic it has to be larger in size than ε₂ in both, and no such range is 0.05 eV wide. Within that stretch it comes nearest at 0.52 eV, where ε is −7.9 + 101i across c and 16 + 93i along c.", "The remaining notes are on the crystal's structure and ground state.", "The crystal's relaxation moved far from the starting structure.", "Learned potentials relaxed some other structures of this formula and put them higher, and DFT didn't calculate them, so one may still be lower.", "The ground state's moments on uranium are the spins alone, without the orbital moments that spin–orbit coupling brings. The real moments on uranium, and their order, may be quite different, and in many such metals they vanish."]}, "run_times": {"this_property": ["r²SCAN single point with independent-particle optics (18 atoms, 432 k-points, 186 empty bands, k·p interpolation between the k-points, spin-polarised): 5.0 h on 16 vCPUs (Intel Xeon)."]}}